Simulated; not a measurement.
{"formula": "BaMgAsF", "space_group": "P4/nmm", "property": "relaxed structure and formation energy", "method": {"name": "r²SCAN", "program": "dft", "known_error": "On compounds other than oxides and halides in our tests, it missed measured formation enthalpies by 0.06 eV per atom and volumes by 1.6% on average. Its competing phases and elements may have used any of our builds. Put on one zero, their energies agreed within 0.13 meV per atom in nine of ten, but about one magnetic run in fifty ended in another state."}, "notes": ["A learned potential took the relaxation's first steps, and DFT finished it. No distortion of lower symmetry was looked for, except any that an order of spins or orbitals brings, so the crystal may be unstable against one.", "The hull is built from a list of measured and predicted phases of these elements, in the same method. Most of those were relaxed by a learned potential and then loosely by DFT, which in a few left the potential's cell as it was.", "The formation energy is relative to bcc Ba, hcp Mg, black As (not its usual form) and F₂ molecules.", "Our list of phases has no other structure of this formula, so none was compared.", "The gap in r²SCAN is typically 20 to 30% too narrow, by our tests."], "values": {"formation_energy_eV_per_atom": -2.322, "energy_above_hull_meV_per_atom": 0, "cohesive_energy_eV_per_atom": 4.2, "band_gap_eV": 1.96, "gap_is_direct": true, "least_direct_gap_eV": 1.96, "density_g_per_cm3": 4.57, "volume_Å3_per_atom": 23.22, "magnetic_order": "none", "dimensions_of_bonding": 3, "is_polar": false, "nearest_neighbours_Å": {"Ba–F": 2.65, "Mg–As": 2.68}, "neighbours": {"Ba": "4 F at 2.65 Å and 4 As at 3.59 Å [BaF₄As₄ square antiprism]", "Mg": "4 As at 2.68 Å [MgAs₄ tetrahedron]", "As": "4 Mg at 2.68 Å and 4 Ba at 3.59 Å", "F": "4 Ba at 2.65 Å"}, "shortest_distances_of_other_pairs_Å": {"Mg–Mg": 3.11, "Ba–Mg": 3.99}, "lowest_mixture_of_other_formulas": [{"formula": "BaMg2As2", "space_group": "P-3m1", "share_of_atoms": 0.625, "formation_energy_eV_per_atom": -1.154, "structure_is_from": "the Materials Project"}, {"formula": "BaF2", "space_group": "Fm-3m", "share_of_atoms": 0.375, "formation_energy_eV_per_atom": -4.183, "structure_is_from": "the Materials Project"}], "energy_above_that_mixture_meV_per_atom": -32}, "structure": {"origin_choice": 2, "cell": {"a": 4.397, "c": 9.608}, "sites": [["Ba", "2c", 0.25, 0.25, 0.346], ["Mg", "2a", 0.75, 0.25, 0], ["As", "2c", 0.25, 0.25, 0.8401], ["F", "2b", 0.75, 0.25, 0.5]], "relaxed_in": "r²SCAN", "before_relaxation": {"source": "a calculated one, made by putting other elements into a structure from the Materials Project or the Crystallography Open Database and relaxing it with the learned potential PET-OMat", "space_group": "P4/nmm", "origin_choice": 2, "cell": {"a": 4.425, "c": 9.765}, "sites": [["Ba", "2c", 0.25, 0.25, 0.3432], ["Mg", "2a", 0.75, 0.25, 0], ["As", "2c", 0.25, 0.25, 0.8417], ["F", "2b", 0.75, 0.25, 0.5]]}}, "notes_on_the_results": {"notes": ["Through its 4 As and 4 F, Ba shares faces with 4 Ba, edges with 4 Ba and 4 Mg, and corners with 4 Ba and 8 Mg. Through its 4 As, Mg shares edges with 4 Ba and 4 Mg, and corners with 8 Ba and 4 Mg (Mg–As–Mg 110°).", "The relaxed crystal is itself among the listed phases, one from our own calculations.", "No moments survive from a start with parallel spins.", "The band gap is direct, at Γ."]}, "run_times": {"relaxation_and_ground_state": ["The learned potential PET-MAD, first guess at the structure, which DFT may not use (8 atoms): 13 s on 4 vCPUs (AMD EPYC).", "r²SCAN single point, 2 runs (8 atoms): 6 s (64 k-points, spin-polarised) and 9 s (196 k-points) on 4 vCPUs (AMD EPYC).", "r²SCAN relaxation (8 atoms, 64 k-points, 5 steps): 12 s on 4 vCPUs (AMD EPYC).", "r²SCAN single point with band energies, 2 runs (8 atoms, 64 k-points): 6 s (bands at 3 k-points) and 11 s (bands at 58 k-points) on 4 vCPUs (AMD EPYC).", "Together these used 3.8 vCPU-minutes."]}}